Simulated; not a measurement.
{"formula": "MnV5O12", "space_group": "C2", "property": "relaxed structure and formation energy", "method": {"name": "r²SCAN+U (U = 1.7 eV on Mn and 1 eV on V)", "program": "dft", "known_error": "On oxides and halides with a U in our tests, it missed measured formation enthalpies by 0.03 eV per atom and volumes by 1% on average. Its competing phases and elements may have used any of our builds. Put on one zero, their energies agreed within 0.13 meV per atom in nine of ten, but about one magnetic run in fifty ended in another state."}, "notes": ["A learned potential took the relaxation's first steps, and DFT finished it. No distortion of lower symmetry was looked for, except any that an order of spins or orbitals brings, so the crystal may be unstable against one.", "The hull is built from a list of measured and predicted phases of these elements, in the same method. Most of those were relaxed by a learned potential and then loosely by DFT, which in a few left the potential's cell as it was.", "The energies of the metals with a U, and of O₂, F₂ and Cl₂, each have a shift that is fitted to measured formation enthalpies.", "A label such as V1 counts that element's sites, in the structure's order.", "The formation energy is relative to Mn's fitted energy, V's fitted energy and O₂'s fitted energy.", "Our list of phases has no other structure of this formula, so none was compared.", "The relaxed crystal is itself among the listed phases, one from the Materials Project.", "In our tests on oxides, the gap in r²SCAN with a U missed measured ones by 0.5 eV on average, and was about as often too wide as too narrow.", "r²SCAN+U can choose the wrong magnetic order, or give one to a crystal that really has none."], "caution": "Some of these results are doubtful; see the notes after them.", "values": {"formation_energy_eV_per_atom": -2.359, "energy_above_hull_meV_per_atom": 40, "band_gap_eV": 0.35, "gap_is_direct": false, "least_direct_gap_eV": 0.47, "density_g_per_cm3": 3.38, "volume_Å3_per_atom": 13.69, "magnetic_order": "ferromagnetic", "kind_of_order_is_decided_in_this_method": true, "net_moment_μB_per_formula_unit": 8.0, "dimensions_of_bonding": 3, "is_polar": true, "nearest_neighbours_Å": {"V–O": 1.65, "Mn–O": 2.06}, "neighbours": {"Mn": "6 O (2 at 2.06, 2 at 2.15 and 2 at 2.23 Å) [MnO₆ octahedron, angles 76 to 100°]", "V1": "6 O (2 at 2.01, 2 at 2.07 and 2 at 2.10 Å) [VO₆ octahedron, angles 81 to 96°]", "V2 and V3": "4 O at 1.65 to 1.77 Å [VO₄ tetrahedron, angles 106 to 114°]", "O1 and O2": "2 V (1 at 1.71 and 1 at 2.07 to 2.10 Å) and 1 Mn at 2.15 to 2.23 Å", "O3 and O5": "2 V at 1.76 to 1.77 Å (137 to 143° apart)", "O4": "2 V at 1.66 and 2.01 Å (153° apart)", "O6": "1 V at 1.65 Å and 1 Mn at 2.06 Å (V–O–Mn 146°)"}, "shortest_distances_of_other_pairs_Å": {"V–V": 3.29, "Mn–V": 3.31}, "lowest_mixture_of_other_formulas": [{"formula": "VO2", "space_group": "P2_1/c", "share_of_atoms": 0.5, "formation_energy_eV_per_atom": -2.465, "structure_is_from": "our own calculations"}, {"formula": "MnV2O6", "space_group": "C2/m", "share_of_atoms": 0.5, "formation_energy_eV_per_atom": -2.333, "structure_is_from": "the Materials Project"}], "energy_above_that_mixture_meV_per_atom": 40}, "structure": {"cell": {"a": 10.031, "b": 9.048, "c": 5.798, "beta": 110.53}, "sites": [["Mn", "2a", 0, -0.0004, 0], ["V", "2b", 0, 0.8233, 0.5], ["V", "4c", 0.2002, 0.4991, 0.4878], ["V", "4c", 0.2039, 0.3204, 0.9957], ["O", "4c", 0.1157, 0.8369, 0.8742], ["O", "4c", 0.1185, 0.9878, 0.4044], ["O", "4c", 0.134, 0.4177, 0.1924], ["O", "4c", 0.1391, 0.671, 0.4728], ["O", "4c", 0.1432, 0.3972, 0.6974], ["O", "4c", 0.1539, 0.1462, 0.9825]], "relaxed_in": "r²SCAN+U (U = 1.7 eV on Mn and 1 eV on V)", "before_relaxation": {"source": "a calculated one from the Alexandria database", "space_group": "C2", "cell": {"a": 10.241, "b": 9.27, "c": 5.92, "beta": 110.6}, "sites": [["Mn", "2a", 0, 0, 0], ["V", "2b", 0, 0.8219, 0.5], ["V", "4c", 0.2009, 0.498, 0.4901], ["V", "4c", 0.2036, 0.3215, 0.9965], ["O", "4c", 0.1166, 0.8377, 0.8764], ["O", "4c", 0.1187, 0.9856, 0.4004], ["O", "4c", 0.1356, 0.4188, 0.1941], ["O", "4c", 0.1406, 0.6689, 0.4748], ["O", "4c", 0.1432, 0.3972, 0.6984], ["O", "4c", 0.1519, 0.149, 0.9837]]}}, "notes_on_the_results": {"notes": ["Through its 6 O, Mn shares edges with 2 V, and corners with 6 V. Through its 6 O, V1 shares edges with 2 Mn, and corners with 6 V (V–O–V 125 to 153°). Through its 4 O, V2 shares corners with 1 Mn and 4 V (V–O–V 125 to 153°). Through its 4 O, V3 shares corners with 2 Mn and 3 V (V–O–V 125 to 143°).", "Occupations of the d shells' natural orbitals, out of 1 for each spin, with U = 1.7 eV on Mn and 1 eV on V: Mn, majority 0.99 × 3, 0.96, 0.95 and minority 0.10, 0.08, 0.03 × 3; V1, majority 0.90, 0.82, 0.80, 0.19, 0.18 and minority 0.16, 0.15, 0.06, 0.05 × 2; V2, majority 0.42, 0.39, 0.37, 0.32, 0.30 and minority 0.33, 0.32, 0.29, 0.25, 0.23; V3, majority 0.38 × 2, 0.36, 0.34, 0.30 and minority 0.34, 0.33, 0.30, 0.25, 0.24.", "The electrons with a U may settle in several states, and this is the lowest that a search found in this cell.", "The band gap is indirect, from Γ to a point near k = (0.54, 0, −0.45). Both edges of the gap belong to the majority spin. The least direct gap within one spin lies at a point near k = (0.17, 0, −0.34). Here k is in the reciprocal axes of the conventional cell."]}, "run_times": {"relaxation_and_ground_state": ["The learned potential PET-OMat, first guess at the structure, which DFT may not use (18 atoms): 11 s on 4 vCPUs (Intel Xeon).", "r²SCAN+U single point, 3 runs (18 atoms, 36 k-points, spin-polarised): 29 to 44 s each on 4 vCPUs (AMD EPYC), summing to 1.9 min.", "r²SCAN+U search for the lowest filling of the orbitals, 2 runs (18 atoms, 12 k-points, spin-polarised, light settings): 19 to 40 s each on 4 vCPUs (AMD EPYC).", "r²SCAN+U single point, 5 runs (18 atoms, spin-polarised): from 13 s to 24 s (both of those: 24 k-points, light settings) on 4 vCPUs (AMD EPYC), summing to 97 s.", "r²SCAN+U single point, 18 runs (spin-polarised): from 12 s (18 atoms, 75 k-points, light settings) to 73 s (36 atoms, 96 k-points) on 16 vCPUs (AMD EPYC), summing to 7.8 min.", "r²SCAN+U relaxation, 3 runs (spin-polarised): from 40 s (18 atoms, 75 k-points, 9 steps) to 68 s (36 atoms, 40 k-points, 7 steps) on 16 vCPUs (AMD EPYC), summing to 2.7 min.", "r²SCAN+U single point with band energies, 3 runs (18 atoms, 192 k-points, spin-polarised): from 29 s (bands at 25 k-points) to 59 s (bands at 170 k-points) on 16 vCPUs (AMD EPYC), summing to 2.0 min.", "Together these used 3.6 vCPU-hours."]}}